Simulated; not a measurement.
{"formula": "BaAu3In2", "space_group": "Cmcm", "property": "orbital make-up of the electronic states", "method": {"name": "r²SCAN, with Löwdin's projections of the states", "program": "our DFT code", "known_error": "In our tests on 61 crystals, our DFT code and VASP agreed within 0.05 eV on a centre and 1 point on a share nine times in ten, but another choice of orbitals often changes a share by 10 to 60% of itself, and typically moves a centre by 0.1 eV, or by 0.3 for an early metal's d and 0.7 for a metal's p."}, "notes": ["Our DFT code projects the states on free atoms' orbitals, made orthogonal by Löwdin's method, and our own script averages over energy, so counts and shares are approximate.", "A shell's centre is the mean energy of the middle 80% of its filled states, over all its element's atoms, and its marks are the means around their 10% and 90% points. Its count includes its share of the bonds, so a formally empty shell has one too.", "Energies are from the Fermi level, and states are counted down to −12 eV, or −17 for Ba 5p, In 5s and In 5p. A shell may have gaps between its marks, so its centre is a mean and needn't be a level. Weight in a distant band can pull a mark far out, and the centre too.", "Densities of states are of both spins, and are converged to about 5%, except beside narrow peaks and in dips. Those at the Fermi level are averaged over about 0.1 eV, so beside a steep edge they take in its tail.", "The rest of the states lies in shells that aren't named, such as most elements' outer s, or in no orbital, as between the atoms. Most metals' empty p shells aren't projected on, so their neighbours' counts and shares take in part of that weight.", "The empty d shell of Ba is projected on for the shares, and not for the counts.", "The d shell of Ba is wide enough to take in part of the neighbours' states, so its weight at the Fermi level can be too high.", "These states are calculated without spin–orbit coupling, which would split Au 5d, Ba 5p and In 5p."], "values": {"filled_shells": {"Ba 5p": {"electrons_per_atom": 6.0, "centre_eV": -14.13, "lower_mark_eV": -14.2, "upper_mark_eV": -14.0}, "Au 5d": {"electrons_per_atom": 9.7, "centre_eV": -4.67, "lower_mark_eV": -5.9, "upper_mark_eV": -3.6}, "In 5s": {"electrons_per_atom": 1.3, "centre_eV": -5.83, "lower_mark_eV": -8.7, "upper_mark_eV": -1.3}, "In 5p": {"electrons_per_atom": 2.5, "centre_eV": -3.31, "lower_mark_eV": -7.2, "upper_mark_eV": -0.3}}, "states_at_the_fermi_level_per_eV_per_atom": 0.48, "mean_states_per_eV_per_atom_in_ranges_from_the_fermi_level": {"−1.5 to 0 eV": 0.34, "−0.3 to 0 eV": 0.51, "0 to 0.3 eV": 0.41, "0 to 1.5 eV": 0.35}, "shares_at_the_fermi_level_percent": {"In 5p": 46, "Ba 5d": 21, "Au 5d": 10, "In 5s": 5, "the rest": 18}, "states_at_the_fermi_level_per_eV_per_atom_of_its_element": {"Ba 5d": 0.62, "Au 5d": 0.093, "In 5s": 0.071, "In 5p": 0.67}}, "structure": {"cell": {"a": 11.26, "b": 8.628, "c": 6.228}, "sites": [["Ba", "4c", 0, 0.1776, 0.25], ["Au", "4c", 0, 0.5771, 0.25], ["Au", "8g", 0.171, 0.8012, 0.25], ["In", "8e", 0.2986, 0, 0]], "relaxed_in": "r²SCAN", "starting_structure": "a calculated one from the Alexandria database"}, "ground_state": {"method": "r²SCAN", "program": "our DFT code", "energy_above_hull_meV_per_atom": 29, "magnetic_order": "none"}, "notes_on_the_results": {"notes": ["Within 1.5 eV of the Fermi level the density of states, per eV and atom and averaged over about 0.1 eV, is highest (0.52) at −0.10 eV. Within 1.5 eV of the Fermi level it is lowest (0.23) at −1.05 eV."]}, "run_times": {"this_property": ["Our DFT code, r²SCAN single point with density of states, 2 runs (12 atoms, 150 k-points, 1,100-point k-mesh for the density of states): 44 s each on 16 vCPUs (AMD EPYC).", "Of these, the runs added for the analysis of the shells (methods run: r²SCAN) used 12 vCPU-minutes.", "Of these, the runs added for the analysis of the Fermi level (methods run: r²SCAN) used 12 vCPU-minutes.", "A calculation may also rest on runs that weren't added for it."]}}